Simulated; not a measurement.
{"formula": "UOs2Si2", "space_group": "I4/mmm", "property": "Mössbauer parameters", "of": {"nucleus": "189Os"}, "method": {"name": "r²SCAN", "program": "dft", "known_error": "These runs use the DFT code's usual PAW data, as the ground state did."}, "notes": ["The parameters are for atoms at rest. Velocities are for the γ ray of 36.2 keV. The coupling is eQVzz, for the ground level's tabulated quadrupole moment Q of +860 mb (Stone, IAEA, INDC(NDS)-0833, 2021).", "The hyperfine field rests on the calculated magnetic order, leaves out its orbital and dipolar parts, which can be as large, and isn't given as a value. It has hardly been tested at this nucleus, and may be several times off.", "The isomer shift is against a source of ¹⁸⁹Ir, from the density at the nucleus by a straight line that is fitted to the measured shifts of 5 sites. So few sites, none of them in an alloy, make the known error itself unsure, and three of them are complex ions, which we calculated in salts of our own choice. We haven't compared this nucleus's calculated couplings with measured ones.", "Spin–orbit coupling is left out, which can move the gradients at and beside U and Os. In our tests it moved some heavy elements' by next to nothing, and Bi's in Bi₂Se₃ by over half.", "The gradients are those of the magnetic state, whose order, uneven filling of the orbitals or slight distortion can give a site a gradient or an asymmetry that the structure's symmetry forbids.", "The remaining notes are on the crystal's structure and ground state.", "A partly filled 5f shell has several states in r²SCAN, and a calculation can end in one that is up to 0.1 eV per atom above the lowest, with another gap and another ranking of the magnetic orders. In our tests, r²SCAN's volumes for metals with moments on uranium ran from 4% too small to 7% too large.", "DFT can miss strong correlation in the 5f bands of uranium, so the real states at the Fermi level may be quite different.", "r²SCAN can give a metal moments that are too large, or that the real one lacks, and can choose the wrong order."], "caution": "The crystal's structure or ground state is in some doubt; see the notes after the results.", "structure": {"cell": {"a": 4.176, "c": 9.56}, "sites": [["U", "2a", 0, 0, 0], ["Os", "4d", 0, 0.5, 0.25], ["Si", "4e", 0, 0, 0.3721]], "relaxed_in": "r²SCAN", "starting_structure": "a calculated one from the Materials Project"}, "values": {"sites": {"Os": {"isomer_shift_mm_per_s": 0.0, "quadrupole_coupling_mm_per_s": 5.54, "Vzz_1e21_V_per_m2": 7.78, "asymmetry": 0.18, "Vzz_axis": "along c", "contact_hyperfine_field_T": null}}}, "ground_state": {"method": "r²SCAN", "program": "dft", "energy_above_hull_meV_per_atom": 0, "magnetic_order": "antiferromagnetic"}, "notes_on_the_results": {"notes": ["At Os the calculation gives a contact hyperfine field of zero.", "By Löwdin's projections in the DFT code, Os's d orbitals hold 7.16 electrons, and dxy + dx²−y² − (dxz + dyz)/2 − dz² is −0.10, with z along the axis of Vzz. These counts move charge from anions to cations, so they compare only between sites with like neighbours, and to about 0.03 electron. A positive imbalance makes Vzz more positive, but uneven p orbitals, which aren't counted, often outweigh it.", "The remaining notes are on the crystal's structure and ground state.", "The ground state's moments on uranium are the spins alone, without the orbital moments that spin–orbit coupling brings. The real moments on uranium, and their order, may be quite different, and in many such metals they vanish.", "In its magnetic order, a distortion strains the crystal by up to 0.2%, which is averaged out in the structure that is given."]}, "run_times": {"this_property": ["r²SCAN single point with electric field gradients (10 atoms, 2,400 k-points, spin-polarised): 3.8 min on 16 vCPUs (Intel Xeon).", "r²SCAN single point with electric field gradients on a coarser k-mesh as a check (10 atoms, 1,296 k-points, spin-polarised): 1.9 min on 16 vCPUs (Intel Xeon).", "r²SCAN single point (10 atoms, 576 k-points, spin-polarised): 60 s on 16 vCPUs (AMD EPYC).", "Together these used 1.8 vCPU-hours."]}}